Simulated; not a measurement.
{"series": "Permittivity and gap: Ruddlesden–Popper Sr₂TiO₄ with 2 M for Sr in 4 formula units, in the lowest arrangement found, stress-free", "what_changes": "M", "about": "These values are gathered from the members' own records, and the series may have further members that aren't given here. A pair of members is compared in the methods that have both. The methods disagree on it if two put it in opposite orders, each by more than any stated margin, and it's otherwise too close to tell if one is within that margin. Signs are counted likewise. A percentage is null where the mean size is within the margin. Agreement between methods doesn't show that they're right.", "quantities": [{"quantity": "1000 over the mean static permittivity", "methods_and_checks": ["DFT in VASP at 0 K, in small ordered cells, from structures that the learned potential PET-MAD proposed. Each functional has its own relaxations. A ferroelectric cell's permittivity is that of one frozen domain. So a dopant or strain that makes it more polar can lower it here, and yet raise it at room temperature, by bringing the Curie point nearer. No such permittivity has a check against measurements. Of the checks against measurements that bear on such cells, r²SCAN+rVV10 passed 2 and missed 3, as the members' records say. It missed the check of changes with doping and alloying. A doped cell is one arrangement in one shape of cell, either of which can decide the sign of a change."], "members": [{"member": "Ba", "note": "As the cell repeats, its added Ba atoms form endless rows of sites under 4 Å apart.", "r²SCAN+rVV10": 12.8, "PBEsol": 9.8, "LDA": 14.4}, {"member": "Ca", "note": "As the cell repeats, its added Ca atoms form endless sheets of sites under 4 Å apart. Its own record lists a doubt.", "r²SCAN+rVV10": 17.3, "PBEsol": 14.3, "LDA": 17.5}, {"member": "Pb", "note": "As the cell repeats, its added Pb atoms form endless rows of sites under 4 Å apart.", "r²SCAN+rVV10": 20.3, "PBEsol": 17.4, "LDA": 20.0}], "agreement": {"margin": 0.4, "all methods": {"on_each_member's_sign": {"agree": 3, "disagree": 0}, "on_each_pair's_order": {"agree": 3, "disagree": 0}}, "PBEsol against r²SCAN+rVV10": {"on_each_member's_sign": {"agree": 3, "disagree": 0}, "on_each_pair's_order": {"agree": 3, "disagree": 0}, "mean_difference": -2.97, "mean_absolute_difference_as_percent_of_the_mean_size": 17.7, "mean_absolute_difference_in_changes_between_members_as_percent_of_their_mean_size": 1.3}, "LDA against r²SCAN+rVV10": {"on_each_member's_sign": {"agree": 3, "disagree": 0}, "on_each_pair's_order": {"agree": 3, "disagree": 0}, "mean_difference": 0.5, "mean_absolute_difference_as_percent_of_the_mean_size": 4.2, "mean_absolute_difference_in_changes_between_members_as_percent_of_their_mean_size": 25.3}}}, {"quantity": "the permittivity between fields of ±1 MV/cm along the most polarisable axis", "methods_and_checks": ["DFT in VASP at 0 K, in small ordered cells, from structures that the learned potential PET-MAD proposed. Each functional has its own relaxations. Of the checks against measurements that bear on such cells, r²SCAN+rVV10 passed none and missed 1, as the members' records say. A doped cell is one arrangement in one shape of cell, either of which can decide the sign of a change."], "members": [{"member": "Ba", "note": "As the cell repeats, its added Ba atoms form endless rows of sites under 4 Å apart.", "r²SCAN+rVV10": 91.9, "PBEsol": 110.0, "LDA": 85.1}, {"member": "Ca", "note": "As the cell repeats, its added Ca atoms form endless sheets of sites under 4 Å apart. Its own record lists a doubt.", "r²SCAN+rVV10": 76.0, "PBEsol": 90.8, "LDA": 71.5}, {"member": "Pb", "note": "As the cell repeats, its added Pb atoms form endless rows of sites under 4 Å apart.", "r²SCAN+rVV10": 75.5, "PBEsol": 89.6, "LDA": 73.9}], "agreement": {"margin": 2.6, "all methods": {"on_each_member's_sign": {"agree": 3, "disagree": 0}, "on_each_pair's_order": {"agree": 2, "disagree": 0, "too_close_to_tell": 1}}, "PBEsol against r²SCAN+rVV10": {"on_each_member's_sign": {"agree": 3, "disagree": 0}, "on_each_pair's_order": {"agree": 2, "disagree": 0, "too_close_to_tell": 1}, "mean_difference": 15.7, "mean_absolute_difference_as_percent_of_the_mean_size": 19.3, "mean_absolute_difference_in_changes_between_members_as_percent_of_their_mean_size": 24.4}, "LDA against r²SCAN+rVV10": {"on_each_member's_sign": {"agree": 3, "disagree": 0}, "on_each_pair's_order": {"agree": 2, "disagree": 0, "too_close_to_tell": 1}, "mean_difference": -4.3, "mean_absolute_difference_as_percent_of_the_mean_size": 5.3, "mean_absolute_difference_in_changes_between_members_as_percent_of_their_mean_size": 31.7}}}, {"quantity": "the gap, in eV", "methods_and_checks": ["DFT in VASP at 0 K, in small ordered cells, from structures that the learned potential PET-MAD proposed. Each functional has its own relaxations, but for the hybrids and any G₀W₀, which are on the r²SCAN+rVV10 structures. Of the checks against measurements that bear on such cells, HSE06 passed 1 and missed none, as the members' records say. A doped cell is one arrangement in one shape of cell, either of which can decide the sign of a change."], "members": [{"member": "Ba", "note": "As the cell repeats, its added Ba atoms form endless rows of sites under 4 Å apart.", "r²SCAN+rVV10": 2.35, "PBEsol": 1.94, "LDA": 1.92, "HSE06": 3.48, "dielectric-dependent hybrid": 3.73}, {"member": "Ca", "note": "As the cell repeats, its added Ca atoms form endless sheets of sites under 4 Å apart. Its own record lists a doubt.", "r²SCAN+rVV10": 2.41, "PBEsol": 2.01, "LDA": 2.0, "HSE06": 3.53, "dielectric-dependent hybrid": 3.79}, {"member": "Pb", "note": "As the cell repeats, its added Pb atoms form endless rows of sites under 4 Å apart.", "r²SCAN+rVV10": 1.75, "PBEsol": 1.4, "LDA": 1.26, "HSE06": 2.6, "dielectric-dependent hybrid": 2.76}], "agreement": {"margin": 0.02, "all methods": {"on_each_member's_sign": {"agree": 3, "disagree": 0}, "on_each_pair's_order": {"agree": 3, "disagree": 0}}, "PBEsol against r²SCAN+rVV10": {"on_each_member's_sign": {"agree": 3, "disagree": 0}, "on_each_pair's_order": {"agree": 3, "disagree": 0}, "mean_difference": -0.387, "mean_absolute_difference_as_percent_of_the_mean_size": 17.8, "mean_absolute_difference_in_changes_between_members_as_percent_of_their_mean_size": 9.1}, "LDA against r²SCAN+rVV10": {"on_each_member's_sign": {"agree": 3, "disagree": 0}, "on_each_pair's_order": {"agree": 3, "disagree": 0}, "mean_difference": -0.443, "mean_absolute_difference_as_percent_of_the_mean_size": 20.4, "mean_absolute_difference_in_changes_between_members_as_percent_of_their_mean_size": 12.1}, "HSE06 against r²SCAN+rVV10": {"on_each_member's_sign": {"agree": 3, "disagree": 0}, "on_each_pair's_order": {"agree": 3, "disagree": 0}, "mean_difference": 1.03, "mean_absolute_difference_as_percent_of_the_mean_size": 47.6, "mean_absolute_difference_in_changes_between_members_as_percent_of_their_mean_size": 42.4}, "dielectric-dependent hybrid against r²SCAN+rVV10": {"on_each_member's_sign": {"agree": 3, "disagree": 0}, "on_each_pair's_order": {"agree": 3, "disagree": 0}, "mean_difference": 1.26, "mean_absolute_difference_as_percent_of_the_mean_size": 57.9, "mean_absolute_difference_in_changes_between_members_as_percent_of_their_mean_size": 56.1}}}]}